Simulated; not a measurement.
{"formula": "Rh3PtGe4", "space_group": "Pm", "property": "surface energy and work function", "of": {"face": "(0 1 1)", "terminations": ["2 Ge, with 2 Rh at 0.84 Å beneath it as cut", "2 Ge, with RhPt at 0.84 Å beneath it as cut"]}, "method": {"name": "r²SCAN on a slab", "program": "dft", "known_error": "In our r²SCAN tests, work functions were 0.2 eV too low on average and up to 0.7 (37 faces of 16 crystals), and five elements' mean surface energies within 21% of measurement; compounds' are untested."}, "notes": ["The surface stress is rough: in our test on one face of a metal, it went from 0.8 to 1.9 N/m with the mesh and the thickness.", "The cut breaks 14.8 Rh–Ge (2.47 to 2.59 Å), 4.9 Pt–Ge (2.52 to 2.63 Å), 2.5 Rh–Pt (3.11 Å) and 2.5 Rh–Rh (3.10 Å) bonds per nm², for the two new faces together.", "The slab's two sides differ, so its energy and stress are their means, and any pair of numbers is in the order of the terminations.", "The slab is bare and stoichiometric. A learned potential (PET-OMat) chose its cut and starting positions, from which r²SCAN relaxed it, with its middle held. A reconstruction may have been missed, and no other thickness was tried.", "The values leave out spin–orbit coupling."], "structure": {"cell": {"a": 5.601, "b": 3.467, "c": 6.354, "beta": 90.26}, "sites": [["Rh", "1a", 0, 0, 0], ["Rh", "1a", 0.4993, 0, 0.9065], ["Rh", "1b", 0.5009, 0.5, 0.5023], ["Pt", "1b", 0.0025, 0.5, 0.4065], ["Ge", "1a", 0.3198, 0, 0.2723], ["Ge", "1a", 0.807, 0, 0.6364], ["Ge", "1b", 0.1966, 0.5, 0.7833], ["Ge", "1b", 0.6887, 0.5, 0.1274]], "relaxed_in": "r²SCAN", "starting_structure": "a calculated one from the Open Quantum Materials Database", "slab": {"atoms": 32, "thickness_A": 12.2, "surface_cell": {"a": 5.6, "b": 7.24, "gamma": 90.2}}}, "values": {"mean_surface_energy_J_per_m2": 1.35, "work_function_eV": [4.45, 4.44], "mean_tensile_surface_stress_averaged_over_directions_N_per_m": -0.5, "outer_atoms_move_out_from_slab_middle_A": [{"Ge": -0.28}, {"Ge": -0.27}]}, "ground_state": {"method": "r²SCAN", "program": "dft", "energy_above_hull_meV_per_atom": 0, "magnetic_order": "none"}, "run_times": {"this_property": ["The learned potential PET-OMat, first guess at the structure, which DFT may not use (8 atoms): 10 s on 4 vCPUs (Intel Xeon).", "The learned potential PET-OMat, screening and relaxations of candidate slabs, 3 runs (at most 112 atoms): from 46 s (1 face) to 3.3 min (14 faces) on 16 vCPUs, summing to 5.2 min.", "r²SCAN relaxation in a fixed cell, 4 runs (cell with vacuum): from 23 s (16 atoms, 77 k-points, 4 steps) to 77 s (32 atoms, 35 k-points, 5 steps) on 16 vCPUs (AMD EPYC), summing to 2.6 min.", "r²SCAN single point, 7 runs: from 25 s (8 atoms, 1,760 k-points) to 65 s (32 atoms, 80 k-points, cell with vacuum) on 16 vCPUs, summing to 4.5 min.", "Together these used 3.3 vCPU-hours.", "These runs were for 4 cuts of its faces together."]}}